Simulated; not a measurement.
{"formula": "AuGeSi", "space_group": "Pmm2", "property": "Mössbauer parameters", "of": {"nucleus": "197Au"}, "method": {"name": "r²SCAN", "program": "dft", "known_error": "Those of linear gold(I) were 11 to 38% too small, and those of square-planar gold(III) up to 1.9 mm/s off, most of all where the measured one is near zero."}, "notes": ["Spin–orbit coupling is left out, which can move the gradients at and beside Au. In our tests it moved some heavy elements' by next to nothing, and Bi's in Bi₂Se₃ by over half.", "The line was fitted to shifts from −1.47 to +2.45 mm/s, so one outside that range may be further off."], "structure": {"cell": {"a": 3.94, "b": 3.904, "c": 8.822}, "sites": [["Au", "1a", 0, 0, 0], ["Au", "1c", 0.5, 0, 0.2099], ["Ge", "1a", 0, 0, 0.3785], ["Ge", "1b", 0, 0.5, 0.542], ["Si", "1c", 0.5, 0, 0.8495], ["Si", "1d", 0.5, 0.5, 0.6996]], "relaxed_in": "r²SCAN", "starting_structure": "a calculated one from the Alexandria database"}, "values": {"sites": {"Au1": {"isomer_shift_mm_per_s": null, "quadrupole_splitting_mm_per_s": 3.61, "Vzz_1e21_V_per_m2": 31.5, "asymmetry": 0.72, "Vzz_axis": "along b"}, "Au2": {"isomer_shift_mm_per_s": null, "quadrupole_splitting_mm_per_s": 2.93, "Vzz_1e21_V_per_m2": 27.5, "asymmetry": 0.19, "Vzz_axis": "along b"}}}, "ground_state": {"method": "r²SCAN", "program": "dft", "energy_above_hull_meV_per_atom": 84, "magnetic_order": "none"}, "notes_on_the_results": {"notes": ["The parameters are for atoms at rest. Velocities are for the γ ray of 77.3 keV. The splitting has the sign of eQVzz, for the ground level's tabulated quadrupole moment Q of +547 mb (Stone, IAEA, INDC(NDS)-0833, 2021). A site's number counts its element's sites in the structure's order.", "At Au1 the isomer shift comes out as +5.02 mm/s.", "At Au2 the isomer shift comes out as +4.08 mm/s.", "By Löwdin's projections in the DFT code, Au1's d orbitals hold 9.64 electrons, and dxy + dx²−y² − (dxz + dyz)/2 − dz² is −0.20, with z along the axis of Vzz; Au2's d orbitals hold 9.66 electrons, and dxy + dx²−y² − (dxz + dyz)/2 − dz² is −0.20, with z along the axis of Vzz. These counts move charge from anions to cations, so they compare only between sites with like neighbours, and to about 0.03 electron. A positive imbalance makes Vzz more positive, but uneven p orbitals, which aren't counted, often outweigh it.", "The isomer shift is against a source in Pt, from the density at the nucleus by a straight line that is fitted to the measured shifts of 12 sites. It misses those by nearly a fifth of their range, so the shift isn't given as a value."]}, "run_times": {"this_property": ["r²SCAN single point with electric field gradients (6 atoms, 2,912 k-points): 2.6 min on 4 vCPUs (Intel Xeon).", "r²SCAN single point with electric field gradients on a coarser k-mesh as a check (6 atoms, 1,280 k-points): 49 s on 4 vCPUs (Intel Xeon).", "r²SCAN single point (6 atoms, 648 k-points): 40 s on 4 vCPUs (Intel Xeon).", "Together these used 16 vCPU-minutes."]}}